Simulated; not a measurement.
{"formula": "Zr(SeO3)2", "space_group": "P2_1/c", "property": "large polarons", "method": {"name": "r²SCAN, by Fröhlich's model and Feynman's solution of it, from the band masses, the Born charges and the vibrations at Γ", "program": "dft", "known_error": "In our tests on six simple semiconductors and halides, the electrons' coupling lay within 20% of the value that follows from measurements in five (listed by Devreese, arXiv:cond-mat/0004497) and was half of it in CuCl (whose measured phonon we took from memory), and holes, edges of d or f bands and compounds of Pb, Bi or Po weren't tested."}, "notes": ["Spin–orbit coupling is left out. Where an edge is made of the levels of Se, other than s levels, it can change that carrier's mass severalfold, and the other values change with the mass.", "Masses are in electron masses, at the polar phonons' energy from each band edge, and α is the Fröhlich coupling. The model leaves out short-range forces, which can trap a carrier whatever its α.", "Here k is in the reciprocal vectors of the cell that is given.", "The remaining notes are on the crystal's structure and ground state.", "The gap in r²SCAN is typically 20 to 30% too narrow, by our tests."], "caution": "Some of these results are doubtful; see the notes after them.", "structure": {"cell": {"a": 5.002, "b": 8.705, "c": 7.029, "beta": 110.5}, "sites": [["Zr", "2a", 0, 0, 0], ["Se", "4e", 0.349, 0.1318, 0.662], ["O", "4e", 0.108, 0.0411, 0.7421], ["O", "4e", 0.2375, 0.1832, 0.156], ["O", "4e", 0.3604, 0.641, 0.6215]], "relaxed_in": "r²SCAN", "starting_structure": "a guess, made by putting other elements into another crystal's structure, and relaxing or resizing it with learned potentials"}, "values": {"electron_frohlich_coupling": null, "electron_polaron_binding_meV": null, "electron_polaron_mass_m_e": null, "hole_frohlich_coupling": 5.53, "hole_polaron_binding_meV": null, "hole_polaron_mass_m_e": null, "mean_longitudinal_polar_phonon_meV": 57}, "ground_state": {"method": "r²SCAN", "program": "dft", "energy_above_hull_meV_per_atom": 0, "magnetic_order": "none"}, "notes_on_the_results": {"notes": ["ε∞ is 3.50 and ε₀ is 13.7, and 1/ε∞ − 1/ε₀, as a mean over directions, is 0.212. The longitudinal polar modes that screen most lie between 20 and 112 meV. One mean stands for them only roughly.", "Electrons, at Γ: the conductivity mass is 1.1, and α uses ⟨√m⟩² = 1.1. Summed over the polar modes, α is 3.71, and with a mean phonon of 57 meV the length √(ħ/2mω) is 7.8 Å. The polaron is bound by 224 meV, and its mass is 2.7. None of these numbers for the electrons counts as a value, since in r²SCAN another valley at the zone-boundary point k = (0.5, 0.5, −0.5), or a flat stretch of the band, lies within 0.05 eV of their edge, and the model leaves that out.", "Holes, at Γ: the conductivity mass is 2.3, and α uses ⟨√m⟩² = 2.5. Summed over the polar modes, α is 5.53, and with a mean phonon of 58 meV the length √(ħ/2mω) is 5.2 Å. The polaron is bound by 353 meV, and its mass is 21. With the band's anisotropy, the coupling adds to the polaron's mass, to first order, as α = 7.31 would in a round band. By direction and band, the masses run from about 0.93 to 12 or more, so one mass stands for them only roughly. The polaron's binding and mass count as no value, since so strongly coupled a carrier may well trap itself and hop, which a large polaron's model doesn't describe. Another valley at a point near k = (0.3, 0, 0.32), 0.06 eV further from the gap, is left out.", "Each band within 0.12 eV of an edge is calculated out to 0.4 Å⁻¹ from it, and interpolated smoothly between the calculated directions. The conductivity mass is from the carriers' mean squared speed in those bands, by Boltzmann's weights. Their kT is set to two fifths of the phonons' energy, so that a parabolic band's current would be carried at that energy.", "For the coupling and the range of masses, a band is taken as a parabola in each direction, which understates α and the polaron's mass where it flattens further out. Where it doesn't reach the phonons' energy, the parabola is fitted where it comes nearest to that, and is rough. In the coupling, a split-off band counts by its Boltzmann factor at 300 K, or is left out if it's over 0.04 eV away and flat in some direction. A polaron's mass is the conductivity mass times the factor that Feynman's whole solution gives for the ellipsoid that best fits its band."]}, "run_times": {"this_property": ["r²SCAN DFPT Γ-point phonons, permittivity and Born charges with their ground state (18 atoms, 40 k-points, further k-points of its own for the field's response): 29 s on 16 vCPUs (AMD EPYC).", "r²SCAN single point with band energies (18 atoms, 40 k-points, bands at 105 k-points): 10 s on 16 vCPUs (AMD EPYC).", "r²SCAN single point with band energies, 6 runs (18 atoms, 40 k-points): from 9 s to 12 s (both of those: bands at 15 k-points) on 4 vCPUs (AMD EPYC), summing to 61 s.", "Together these used 14 vCPU-minutes."]}}